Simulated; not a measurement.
{"material": "amorphous Hf₇₄La₂₆ oxynitride with 41% N", "nominal_atomic_percent": {"Hf": 29.0, "La": 10.19, "N": 24.93, "O": 35.88}, "how_its_cells_were_made": "The learned potential PET-MAD-S 1.6 cooled 6 melts of about 98 atoms (starting temperature 4400 to 4500 K) at 97 to 99 K/ps, with its pressure corrected to DFT's, to 45% of their starting temperature, and then to 300 K in a few ps. VASP, in r²SCAN+rVV10 without spin, then relaxed each glass's atoms and volume at 0 K. Springs kept the hot anions from pairing. So fast a quench leaves more disorder than a real glass has, and the composition may really crystallise or unmix.", "cell": "Number 5 of 6. One cell's values scatter about the glass's.", "atoms_in_the_cell": {"Hf": 28, "La": 10, "N": 24, "O": 35}, "structure": {"method": "A learned potential's quench, last relaxed in r²SCAN+rVV10 by our DFT code.", "cubic_cell_side_angstrom": 11.087, "positions_angstrom": {"Hf": [[2.0, 6.66, 10.63], [1.89, 10.58, 10.54], [5.54, 3.64, 0.6], [10.86, 6.5, 4.96], [2.12, 6.22, 7.4], [2.84, 3.78, 5.2], [4.35, 1.27, 9.75], [0.02, 8.7, 7.21], [10.6, 5.32, 1.18], [2.89, 1.76, 1.87], [9.15, 0.3, 4.89], [0.68, 0.64, 7.85], [2.46, 5.07, 2.35], [10.42, 5.98, 9.15], [10.9, 3.77, 3.87], [4.31, 10.57, 3.57], [8.81, 2.93, 9.86], [1.17, 0.97, 4.67], [3.57, 0.89, 6.67], [2.99, 8.87, 5.6], [10.26, 8.87, 10.52], [6.23, 8.89, 5.14], [4.81, 8.5, 9.78], [7.74, 5.3, 3.43], [0.37, 3.6, 7.3], [7.75, 7.25, 7.61], [1.68, 3.24, 10.14], [5.31, 5.78, 5.42]], "La": [[1.21, 8.51, 2.39], [8.07, 3.69, 6.46], [7.53, 6.36, 10.93], [5.09, 4.96, 8.78], [10.25, 0.99, 1.51], [7.03, 0.19, 7.7], [6.61, 10.81, 0.83], [8.54, 8.67, 2.81], [6.34, 2.11, 3.76], [4.85, 7.4, 2.3]], "N": [[4.75, 10.44, 5.59], [5.99, 9.58, 3.06], [1.73, 2.84, 3.53], [11.05, 2.25, 8.92], [1.06, 4.91, 5.82], [1.43, 4.72, 0.44], [9.56, 4.77, 10.59], [3.24, 8.82, 3.65], [9.32, 5.0, 4.66], [1.32, 4.77, 8.68], [3.75, 3.19, 10.08], [1.35, 7.68, 5.98], [9.02, 7.49, 9.24], [1.75, 2.15, 6.51], [2.77, 6.87, 1.42], [2.57, 0.55, 8.79], [6.67, 6.97, 4.16], [6.71, 5.57, 7.05], [0.82, 7.41, 8.61], [1.91, 10.61, 6.12], [0.35, 10.04, 0.7], [0.04, 7.15, 0.19], [0.57, 5.62, 3.1], [3.78, 5.25, 4.01]], "O": [[9.73, 4.68, 7.75], [9.66, 7.47, 6.51], [8.07, 2.14, 8.23], [3.49, 6.75, 9.0], [10.47, 8.06, 3.78], [8.61, 9.33, 0.51], [5.89, 1.7, 11.02], [10.1, 3.42, 2.13], [6.97, 8.96, 7.07], [10.39, 2.17, 5.17], [8.12, 9.67, 4.89], [6.21, 7.23, 9.09], [4.16, 2.16, 5.18], [5.11, 1.51, 7.87], [3.86, 3.52, 1.78], [2.84, 8.82, 10.46], [6.51, 4.21, 4.72], [10.8, 11.03, 3.72], [8.71, 6.34, 1.95], [6.88, 3.9, 2.11], [4.62, 7.66, 6.04], [2.36, 0.28, 3.14], [8.27, 0.64, 2.98], [7.59, 1.38, 5.64], [8.66, 1.38, 11.03], [4.83, 1.1, 2.41], [3.8, 4.93, 6.75], [6.99, 4.01, 10.11], [10.19, 10.74, 6.67], [5.72, 8.48, 0.39], [3.52, 0.27, 0.37], [0.2, 10.04, 9.03], [5.32, 5.61, 0.3], [1.37, 1.69, 0.48], [5.5, 10.35, 9.47]]}}, "density": {"method": "The volume that VASP's r²SCAN+rVV10 gave after the learned potential's quench.", "known_error": "It was 4% from the measured density (root mean square) in 45 oxide glasses and dense films.", "g_per_cm3": 8.87}, "thermal_conductivity": {"method": "Calculated by the harmonic theory of Allen and Feldman, in r²SCAN+rVV10 without spin, by our plane-wave PAW DFT code. That relaxed the cell's atoms again at its volume, to 0.003 eV/Å, and found its force constants by perturbation theory, at 500 eV and Γ. They were interpolated to 4×4×4 wavevectors, with the long-ranged forces of the Born charges. A mode's diffusivity sums its couplings to the others by the heat flux, and we gave that sum's delta function a Gaussian's standard deviation of 1.1 meV, which is four spacings of the lower half of the modes. The modes have Bose–Einstein statistics, and the structure is frozen at every temperature. Anharmonicity, the long free paths of sound waves, any electrons' heat and a film's interfaces are left out.", "known_error": "It usually reads low, and it failed its check on films. For about 55 bulk oxide glasses at room temperature, it gave a median 0.8 of the measured value, and 0.65 to 1.1 for eight in ten. About a quarter of those were measured as diffusivities, which we multiplied by our own heat capacities. For 19 oxide and nitride films the median was 0.8 too, but that range was 0.5 to 1.6, and it predicted the changes between one laboratory's films no better than assuming none. In–Zn and In–Ga–Zn oxides read 0.45 to 0.75, and no oxide of Hf or Zr could be checked. Other temperatures are nearly unchecked, and the cold values can be much lower still, as Si₃N₄'s was at 100 K.", "at_300_k_w_per_m_k": 0.763, "along_x_y_and_z_at_300_k_w_per_m_k": [0.716, 0.805, 0.767], "by_temperature_w_per_m_k": {"100 K": 0.404, "150 K": 0.537, "200 K": 0.638, "250 K": 0.711, "300 K": 0.763, "400 K": 0.827, "500 K": 0.863, "600 K": 0.884}}, "dielectric_response": {"method": "Perturbation theory in r²SCAN+rVV10 by our DFT code, on a shifted 2×2×2 mesh, with the ions' part from the harmonic modes at Γ. One soft mode can dominate that part in a cell.", "known_error": "These weren't themselves checked against measurements. In 356 oxide cells both constants were a median 2% above those of a method in VASP, whose static constant erred by about 25% against measured oxides. That one was 1.6 to 1.8 times too high for five of nine films with much La or Zr, and only 0.4 to 0.6 of the four highest measured constants, those of Nb₂O₅, SrTa₂O₆, LaLuO₃ and a bismuth borate.", "electronic_dielectric_constant": 5.6, "static_dielectric_constant": 28.4, "mean_born_charges_e": {"Hf": 4.74, "La": 4.35, "N": -3.35, "O": -2.74}}, "run_times": ["r²SCAN+rVV10 relaxation, perturbation theory with a field and Allen–Feldman sums in our DFT code (97 atoms): 813 s on 16 vCPUs (AMD EPYC)."]}